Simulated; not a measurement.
{"formula": "ZnCr(BO3)2", "space_group": "R-3", "property": "orbital make-up of the electronic states", "method": {"name": "r²SCAN+U (U = 1 eV on Cr), with Löwdin's projections of the states", "program": "our DFT code", "known_error": "In our tests on eleven compounds of Cr to Ni, VASP's U, which acts on other orbitals than our DFT code's, gave the d states 1 to 9 points more of the valence edge, in one made the lowest empty state another band's, and moved the d states' centre up by up to 0.4 eV and the anion's p down by up to 0.6 in the five where those were compared, while another choice of orbitals often changes a share by 10 to 60% of itself."}, "notes": ["Our DFT code projects the states on free atoms' orbitals, made orthogonal by Löwdin's method, and our own script averages over energy, so counts and shares are approximate.", "A shell's centre is the mean energy of the middle 80% of its filled states, over all its element's atoms, and its marks are the means around their 10% and 90% points. Its count includes its share of the bonds, so a formally empty shell has one too.", "What a shell has below the lowest energy that is counted, as in the 2s bands of N, O and F, is left out, so its count can be short.", "In our tests against measurement (in arXiv:1505.05245 and arXiv:2007.11150), r²SCAN put the d states of Zn and Cd 1.6 to 3.2 eV too high.", "Energies are from the valence-band top, and states are counted down to −12 eV, or −17 for Zn 3d. A shell may have gaps between its marks, so its centre is a mean and needn't be a level. Weight in a distant band can pull a mark far out, and the centre too.", "The U lowers the filled states of the shell that it acts on and raises the empty ones, so these figures depend on its size.", "The shares of the highest filled and the lowest empty state are means over any states that are degenerate with them. Those within 0.3 eV can differ, since a flatter band nearby can outweigh that state.", "The rest of the states lies in shells that aren't named, such as most elements' outer s, or in no orbital, as between the atoms. Most metals' empty p shells aren't projected on, so their neighbours' counts and shares take in part of that weight.", "The remaining notes are on the crystal's structure and ground state.", "r²SCAN+U can choose the wrong magnetic order, or give one to a crystal that really has none."], "caution": "The crystal's structure or ground state is in some doubt; see the notes after the results.", "values": {"filled_shells": {"Zn 3d": {"electrons_per_atom": 9.9, "centre_eV": -4.26, "lower_mark_eV": -5.6, "upper_mark_eV": -2.3}, "Cr 3d": {"electrons_per_atom": 3.9, "centre_eV": -3.08, "lower_mark_eV": -6.5, "upper_mark_eV": -0.4}, "B 2p": {"electrons_per_atom": 1.0, "centre_eV": -5.23, "lower_mark_eV": -6.7, "upper_mark_eV": -2.2}, "O 2p": {"electrons_per_atom": 5.0, "centre_eV": -3.58, "lower_mark_eV": -6.7, "upper_mark_eV": -0.9}}, "shares_within_0.3_eV_of_the_valence_band_top_percent": {"O 2p": 62, "Cr 3d": 30, "Zn 3d": 3, "B 2p": 2, "the rest": 3}, "shares_within_0.3_eV_of_the_conduction_band_bottom_percent": {"Cr 3d": 66, "O 2p": 27, "B 2p": 5, "the rest": 3}, "shares_of_the_highest_filled_state_percent": {"O 2p": 69, "Cr 3d": 24, "Zn 3d": 2, "B 2p": 1, "the rest": 3}, "shares_of_the_lowest_empty_state_percent": {"Cr 3d": 76, "O 2p": 14, "B 2p": 7, "Zn 3d": 1, "the rest": 2}, "other_spins_edge_below_the_valence_band_top_eV": 0.38, "other_spins_edge_above_the_conduction_band_bottom_eV": 2.25, "top_and_bottom_have_opposite_spins": false}, "structure": {"cell": {"a": 4.609, "c": 14.351}, "sites": [["Zn", "3a", 0, 0, 0], ["Cr", "3b", 0, 0, 0.5], ["B", "6c", 0, 0, 0.2445], ["O", "18f", 0.0199, 0.3081, 0.2452]], "relaxed_in": "r²SCAN+U (U = 1 eV on Cr)", "starting_structure": "a calculated one from the Open Quantum Materials Database"}, "ground_state": {"method": "r²SCAN+U", "program": "our DFT code", "energy_above_hull_meV_per_atom": 71, "magnetic_order": "ferromagnetic"}, "notes_on_the_results": {"notes": ["The remaining notes are on the crystal's structure and ground state.", "The electrons with a U may settle in several states, and this is the lowest that a search found in this cell.", "In our tests on oxides of tetravalent or pentavalent Cr, so narrow a gap in r²SCAN with a U was typically a quarter of HSE06's. So it may be several times too narrow, though the only one that we could set against measurement was too wide."]}, "run_times": {"this_property": ["Our DFT code, r²SCAN+U single point with density of states (10 atoms, 8×8×8 k-mesh, 15×15×15 k-mesh for the density of states, spin-polarised): 31 s on 16 vCPUs (AMD EPYC)."]}}